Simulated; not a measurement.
{"formula": "CsYbBr3", "space_group": "Pm-3m", "property": "Bader charges", "method": {"name": "r²SCAN+rVV10, with Bader's analysis of the density", "program": "our DFT code", "known_error": "In our tests on over 100 crystals, our DFT code's and VASP's mean charges of an element differed by 0.01 e in the median, and by about 0.3 e at most, in perchlorates, where our DFT code's match a calculation with all the electrons."}, "notes": ["A Bader charge is not an oxidation state: in a salt it's usually smaller, and in an alloy it also counts how the atoms share the space.", "Our own script averages the atoms' charges, and gives any maximum of the density on a bond between two like atoms of a non-metal or metalloid to those atoms.", "The values leave out spin–orbit coupling.", "The remaining notes are on the crystal's structure and ground state.", "r²SCAN binds trivalent Yb too weakly, by about 0.6 eV for each Yb atom beyond its usual error, and divalent YbCl₂ by 0.4, in our tests against measurement.", "r²SCAN puts ytterbium's filled 4f states too high, so the real gap may be much wider than r²SCAN's.", "With spin–orbit coupling a gap in r²SCAN+rVV10 is usually too narrow, so it needn't be nearer the real one than the gap without."], "structure": {"cell": {"a": 5.651}, "sites": [["Cs", "1a", 0, 0, 0], ["Yb", "1b", 0.5, 0.5, 0.5], ["Br", "3c", 0, 0.5, 0.5]], "relaxed_in": "r²SCAN+rVV10", "starting_structure": "a calculated one from the Materials Project"}, "values": {"mean_charges_e": {"Cs": 0.87, "Yb": 1.53, "Br": -0.8}, "mean_basin_volumes_Å3": {"Cs": 41.5, "Yb": 16.3, "Br": 40.8}}, "ground_state": {"method": "r²SCAN+rVV10", "program": "our DFT code", "energy_above_hull_meV_per_atom": 0, "magnetic_order": "none"}, "run_times": {"this_property": ["Our DFT code, r²SCAN+rVV10 single point with Bader charges (5 atoms, 256 k-points): 9 s on 4 vCPUs (AMD EPYC)."]}}